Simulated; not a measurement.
{"formula": "TiGeSi", "space_group": "C2/c", "property": "Raman spectrum", "method": {"name": "harmonic modes at Γ, from force constants by perturbation theory in r²SCAN", "program": "The DFT code, with our own scripts for the modes and their symmetries", "known_error": "In our tests on 8 metals, half of 23 measured Raman lines were met within 2.1%, but three were 13 to 15% off."}, "notes": ["Only a few kinds of bond are examined in naming a mode's motion, so it may also stretch others.", "The lines' areas aren't calculated.", "The k-points can move a metal's low modes far: in our tests a denser mesh raised one by half in one metal, and made a large imaginary one real in another."], "caution": "Some of these results are doubtful; see the notes after them.", "values": {"lines_allowed_by_symmetry": 9, "strongest_line_cm-1": null, "strongest_line_percent_of_area": null, "strongest_line_efficiency_1e-9_per_cm_per_sr": null, "total_efficiency_1e-9_per_cm_per_sr": null, "lines": [{"frequency_cm-1": 140, "symmetry": "Ag", "kinetic_energy_and_motion": "Ge 90%"}, {"frequency_cm-1": 151, "symmetry": "Bg", "kinetic_energy_and_motion": "Ge 81%, Ti 18%"}, {"frequency_cm-1": 208, "symmetry": "Bg", "kinetic_energy_and_motion": "Ge 70%, Ti 21%"}, {"frequency_cm-1": 220, "symmetry": "Ag", "kinetic_energy_and_motion": "Si 59%, Ti 35%"}, {"frequency_cm-1": 230, "symmetry": "Ag", "kinetic_energy_and_motion": "Ti 57%, Si 40%"}, {"frequency_cm-1": 231, "symmetry": "Bg", "kinetic_energy_and_motion": "Ti 61%, Si 31%"}, {"frequency_cm-1": 286, "symmetry": "Bg", "kinetic_energy_and_motion": "Si 69%, Ge 18%; stretches Si–Si and Ti–Ge"}, {"frequency_cm-1": 327, "symmetry": "Bg", "kinetic_energy_and_motion": "Ti 57%, Si 25%, Ge 17%; stretches Ti–Ge"}, {"frequency_cm-1": 380, "symmetry": "Bg", "kinetic_energy_and_motion": "Si 65%, Ti 30%; stretches Si–Si"}], "optical_modes_by_where_symmetry_allows_them": {"Raman": "3Ag + 6Bg", "infrared": "2Au + 4Bu"}}, "structure": {"cell": {"a": 4.901, "b": 8.438, "c": 4.963, "beta": 119.43}, "sites": [["Ti", "4e", 0, 0.1237, 0.25], ["Ge", "4e", 0, 0.7927, 0.25], ["Si", "4e", 0, 0.4634, 0.25]], "relaxed_in": "r²SCAN", "starting_structure": "an ordered model of a disordered alloy, made by putting other elements into a structure from the Materials Project or the Crystallography Open Database and relaxing it with the learned potential PET-OMat"}, "ground_state": {"method": "r²SCAN", "program": "dft", "energy_above_hull_meV_per_atom": 96, "magnetic_order": "none"}, "notes_on_the_results": {"notes": ["In r²SCAN the crystal has no gap, so any laser would be in resonance.", "A separate calculation of its harmonic spectrum, by frozen waves, found no imaginary mode at its own wavevectors.", "The remaining notes are on the crystal's structure and ground state.", "Another structure of this formula, one from Alexandria in space group Cmcm, lies 40 meV per atom below the crystal."]}, "run_times": {"this_property": ["r²SCAN DFPT Γ-point phonons with their ground state (6 atoms, 10×10×10 k-mesh): 5.2 min on 16 vCPUs (AMD EPYC)."]}}